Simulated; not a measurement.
{"material": "amorphous SiO₂/largely crystalline HfO₂ with an oxide layer of 75% Dy and 25% Ge", "family": "dipole layers between amorphous silica and largely crystalline hafnia", "design": {"dopant": "Ge", "codopant": "Dy", "share": 75}, "added_cations_1e14_per_cm2": {"Dy": 5.44, "Ge": 1.81}, "method": "Learned potentials made this structure. NEP89 quenched the two films, and PET-MAD relaxed them, and then, with every mass set to 25 u, melted the middle of the stack at 5000 K, held it at 3200 K for 4.5 ps, cooled it to 1400 K in 9 ps and then to 100 K, and relaxed it. r²SCAN in our DFT code at 500 eV (PAW, Γ point, dipole correction) then relaxed it for up to 12 steps, towards 0.12 eV/Å. Atoms tagged 0 stayed where the potentials put them, and those tagged 2 moved as one body. The undoped stacks' and crystalline oxides' values were calculated beforehand in our DFT code, with the same PAW files. A threshold shift is the vacuum step of a blank, which is the same stack with a layer of HfO₂, less this stack's. The learned potential is poor for open 4f shells, so it melted Y in place of Dy, and only the DFT relaxation tells the two apart. There Dy is trivalent, with its 4f electrons held in the core, so their levels are left out of the gap.", "check_against_measurements": "This method missed its check: for six elements, differences between mean shifts were 0.32 V off, where 0.25 was allowed and predicting no change gives 0.44. That supports a large change's direction, and not its size. The other quantities are unchecked. Measured with Dy alone, in other stacks: about −0.25 V from a 1 nm cap, of which an unknown share reached the interface (Van Elshocht et al., Journal of Vacuum Science and Technology B 27, 209, 2009). No measured shift was compared for Ge.", "limits": "There is no silicon channel, gate metal or fixed charge, and the layer was put at the interface by hand. The potentials have no explicit long-range electrostatics. PET-MAD's energies favour large dipoles more than r²SCAN's do, so it probably exaggerates differences between layers. The slab's free faces can set its gap. The melt's height is fixed by an assumed volume for each oxide, which the added thickness mostly repeats.", "note": "This is one small glass. Its step scatters from glass to glass by 0.6 to 1.2 V, depending on the layer, so only the mean of many is a prediction. A state's shares are as our DFT code divides it among the atoms, and another division would give other shares.", "caution": "Some of these results are doubtful; see the notes after them.", "zero_of_the_shifts": "The blank only adds HfO₂ to HfO₂, which should shift nothing, yet its vacuum step lies 0.26 ± 0.05 V from that of the stack with no layer, for an unknown cause. So the zero of these shifts is unsure by about that much, and those from the blank were mostly more negative than the measured ones.", "threshold_shift_of_all_cells_V": {"mean": -0.312, "standard_error": 0.073, "cells": 125, "mean_from_the_stack_with_no_layer": -0.043}, "r2SCAN": {"vacuum_step_hafnia_less_silica_eV": -1.479, "slab_gap_eV": 3.819, "highest_filled_state_shares": {"O": 0.94, "Si": 0.03, "Hf": 0.0, "Dy": 0.02, "Ge": 0.0}, "lowest_empty_state_shares": {"O": 0.53, "Si": 0.01, "Hf": 0.23, "Dy": 0.05, "Ge": 0.18}, "threshold_shift_V": -0.065, "largest_force_left_eV_per_angstrom": 0.115, "dopants": {"Dy": {"effective_coordination_number": 5.24, "oxygen_bond_angstrom": 2.269, "share_of_its_oxygens_on_Si": 0.62, "share_of_its_oxygens_on_Hf": 0.54}, "Ge": {"effective_coordination_number": 4.5, "oxygen_bond_angstrom": 1.833, "share_of_its_oxygens_on_Si": 0.0, "share_of_its_oxygens_on_Hf": 1.0}}, "Si_O_Si_bridges": 40, "oxygens_on_one_Si": 16, "O_O_bonds": 0}, "structure_from_the_learned_potentials": {"cell_angstrom": [10.5, 10.5, 29.0], "elements": "O Si Si Si O O O Si O O O O O O O Si O O Si Si O O Si O O Si O O Si O Si O Si O Si O O O Si O O O O O Si Si O O O Si O O O O Si O O Si O O O O O Si O Si O Si Si Si O O O O O Hf O Hf O O Hf Hf Hf Hf Hf O O O Hf O O O O Hf O Hf O O O O O O O O O O O O O Hf O Hf Hf O Hf Hf O O O O Hf Hf O O O Hf O O Hf O Hf Hf Hf O O O Hf O O O O Hf O O O O O O Dy O Dy Dy O Dy O O O Ge Ge Dy O O O Dy O", "tags": "111010100110101011000100100011101000011111101111011010101000010100111010111121111111212121222221221212221222122122211111211122211122221122122121111111111111111111111", "positions_angstrom": [[2.529, 8.163, 17.955], [5.8, 9.904, 9.908], [2.127, 2.742, 12.168], [6.634, 8.382, 7.329], [8.976, 2.618, 12.428], [3.826, 2.789, 8.644], [8.825, 8.758, 12.481], [9.465, 2.589, 8.097], [0.504, 2.255, 7.633], [1.046, 8.79, 12.21], [5.015, 8.692, 10.604], [0.215, 10.23, 7.59], [4.584, 0.424, 9.471], [9.564, 5.928, 5.909], [6.556, 0.289, 11.065], [0.152, 10.073, 5.955], [0.989, 4.812, 17.507], [8.066, 6.592, 9.723], [8.408, 1.641, 5.66], [4.251, 2.934, 7.104], [5.741, 6.997, 7.331], [6.399, 2.535, 12.691], [5.97, 5.375, 7.252], [7.142, 5.053, 6.188], [5.741, 6.1, 10.848], [5.689, 0.572, 5.922], [8.088, 7.968, 6.786], [10.138, 7.206, 8.22], [9.876, 1.994, 11.188], [3.288, 7.133, 11.391], [6.994, 5.442, 10.07], [8.391, 1.663, 7.295], [3.442, 1.58, 9.708], [6.766, 9.087, 8.771], [2.854, 0.858, 5.968], [1.548, 0.157, 5.296], [4.211, 0.313, 5.252], [1.844, 0.994, 9.69], [9.628, 7.11, 9.748], [7.48, 8.466, 14.786], [7.551, 4.31, 11.071], [9.785, 8.677, 10.172], [3.378, 2.196, 11.211], [4.683, 4.481, 6.805], [3.438, 5.923, 14.787], [4.886, 7.303, 11.436], [5.25, 7.759, 12.952], [9.296, 2.244, 9.681], [3.076, 2.492, 6.043], [7.645, 3.596, 12.523], [10.466, 6.154, 10.691], [6.43, 4.784, 8.688], [2.388, 6.912, 14.041], [9.149, 4.119, 7.7], [8.245, 9.487, 13.787], [2.651, 0.53, 7.578], [1.894, 1.753, 13.463], [9.586, 7.378, 6.686], [9.504, 0.503, 5.261], [8.792, 3.213, 5.261], [6.974, 1.133, 5.071], [4.703, 0.481, 13.135], [6.045, 9.573, 6.416], [6.163, 0.899, 12.567], [5.433, 1.809, 6.958], [8.686, 4.574, 6.206], [10.018, 0.423, 11.531], [10.128, 9.294, 11.616], [1.329, 3.974, 16.155], [1.196, 0.878, 8.212], [0.766, 2.771, 11.27], [10.424, 8.464, 5.789], [4.639, 5.25, 13.992], [1.153, 5.122, 20.083], [1.397, 7.863, 20.287], [3.779, 8.812, 16.606], [10.182, 1.272, 22.114], [3.119, 3.969, 19.84], [3.441, 0.546, 19.674], [10.162, 7.728, 18.388], [8.438, 1.199, 18.653], [1.586, 6.419, 18.64], [10.125, 3.846, 19.693], [6.687, 9.011, 19.68], [6.682, 5.05, 23.502], [9.005, 0.416, 16.932], [4.933, 9.002, 23.867], [8.613, 5.115, 20.207], [4.933, 7.634, 22.396], [1.506, 2.598, 20.202], [3.178, 3.8, 21.916], [6.682, 6.518, 22.108], [10.185, 3.8, 21.919], [10.181, 5.049, 23.505], [3.18, 1.271, 22.111], [8.712, 4.678, 15.824], [4.929, 3.753, 23.867], [1.434, 8.999, 23.868], [4.986, 2.992, 20.203], [10.181, 6.519, 22.112], [3.373, 5.697, 18.955], [1.434, 3.752, 23.879], [1.431, 0.942, 23.929], [8.432, 0.946, 23.928], [3.3, 2.741, 18.262], [8.428, 6.197, 23.926], [6.689, 3.798, 21.919], [4.933, 0.944, 23.921], [6.532, 0.475, 19.29], [4.932, 2.384, 22.395], [6.689, 9.048, 21.913], [1.701, 1.388, 18.447], [1.431, 7.634, 22.393], [1.431, 6.196, 23.926], [8.432, 7.636, 22.394], [3.161, 9.107, 19.763], [7.346, 8.212, 17.976], [6.712, 2.63, 18.117], [6.434, 5.623, 18.937], [1.055, 10.123, 19.315], [10.182, 10.296, 23.499], [4.8, 1.194, 18.323], [3.104, 0.434, 17.12], [6.566, 4.679, 16.097], [3.184, 6.52, 22.112], [6.684, 10.299, 23.498], [10.184, 9.048, 21.912], [8.43, 2.571, 20.244], [6.832, 3.958, 19.83], [8.381, 7.752, 20.289], [1.431, 2.387, 22.403], [8.434, 2.388, 22.4], [3.181, 10.295, 23.498], [8.437, 3.754, 23.877], [5.224, 1.824, 16.201], [8.626, 6.553, 16.334], [3.181, 5.048, 23.503], [6.686, 1.27, 22.108], [9.583, 9.965, 14.628], [4.934, 6.196, 23.929], [8.435, 9.002, 23.869], [8.227, 6.391, 18.603], [3.181, 9.047, 21.911], [8.902, 4.468, 17.866], [2.652, 4.683, 15.569], [0.006, 4.005, 15.173], [7.358, 0.307, 13.523], [2.348, 4.255, 12.588], [1.55, 6.135, 12.09], [10.267, 2.157, 18.446], [9.933, 1.535, 15.174], [8.901, 8.75, 16.514], [3.128, 9.646, 14.929], [3.397, 1.319, 14.957], [8.096, 2.621, 15.658], [4.283, 7.006, 15.821], [8.881, 10.066, 19.669], [10.265, 8.916, 19.854], [6.506, 2.976, 16.36], [6.286, 6.454, 14.466], [4.934, 9.518, 18.09], [7.822, 4.72, 13.72], [4.907, 8.154, 20.284], [3.148, 8.975, 12.892], [1.437, 2.316, 16.326]]}, "structure_after_r2SCAN": {"cell_angstrom": [10.5, 10.5, 29.0], "elements": "O Si Si Si O O O Si O O O O O O O Si O O Si Si O O Si O O Si O O Si O Si O Si O Si O O O Si O O O O O Si Si O O O Si O O O O Si O O Si O O O O O Si O Si O Si Si Si O O O O O Hf O Hf O O Hf Hf Hf Hf Hf O O O Hf O O O O Hf O Hf O O O O O O O O O O O O O Hf O Hf Hf O Hf Hf O O O O Hf Hf O O O Hf O O Hf O Hf Hf Hf O O O Hf O O O O Hf O O O O O O Dy O Dy Dy O Dy O O O Ge Ge Dy O O O Dy O", "tags": "111010100110101011000100100011101000011111101111011010101000010100111010111121111111212121222221221212221222122122211111211122211122221122122121111111111111111111111", "positions_angstrom": [[3.047, 8.142, 17.851], [5.803, 9.899, 9.89], [2.154, 2.711, 12.196], [6.634, 8.382, 7.329], [9.061, 2.537, 12.406], [3.826, 2.789, 8.644], [8.867, 8.704, 12.414], [9.465, 2.589, 8.097], [0.504, 2.255, 7.633], [1.104, 8.719, 12.205], [5.02, 8.682, 10.591], [0.215, 10.23, 7.59], [4.578, 0.418, 9.484], [9.564, 5.928, 5.909], [6.603, 0.273, 11.018], [0.152, 10.073, 5.955], [1.179, 4.674, 17.659], [8.135, 6.542, 9.745], [8.408, 1.641, 5.66], [4.251, 2.934, 7.104], [5.741, 6.997, 7.331], [6.5, 2.473, 12.69], [5.97, 5.375, 7.252], [7.142, 5.053, 6.188], [5.859, 6.07, 10.897], [5.689, 0.572, 5.922], [8.088, 7.968, 6.786], [10.138, 7.206, 8.22], [9.956, 1.94, 11.157], [3.368, 7.033, 11.345], [7.061, 5.389, 10.059], [8.391, 1.663, 7.295], [3.445, 1.583, 9.707], [6.766, 9.087, 8.771], [2.854, 0.858, 5.968], [1.548, 0.157, 5.296], [4.211, 0.313, 5.252], [1.849, 0.998, 9.688], [9.688, 7.078, 9.752], [7.72, 8.338, 14.792], [7.606, 4.197, 10.996], [9.86, 8.648, 10.151], [3.394, 2.196, 11.218], [4.683, 4.481, 6.805], [3.607, 5.995, 14.753], [4.952, 7.272, 11.399], [5.321, 7.735, 12.912], [9.339, 2.205, 9.675], [3.076, 2.492, 6.043], [7.745, 3.528, 12.467], [10.551, 6.128, 10.683], [6.43, 4.784, 8.688], [2.55, 6.961, 13.984], [9.149, 4.119, 7.7], [8.316, 9.424, 13.741], [2.651, 0.53, 7.578], [1.895, 1.687, 13.478], [9.586, 7.378, 6.686], [9.504, 0.503, 5.261], [8.792, 3.213, 5.261], [6.974, 1.133, 5.071], [4.726, 0.473, 13.033], [6.045, 9.573, 6.416], [6.215, 0.849, 12.523], [5.433, 1.809, 6.958], [8.686, 4.574, 6.206], [10.128, 0.377, 11.508], [10.2, 9.245, 11.599], [1.574, 3.992, 16.206], [1.196, 0.878, 8.212], [0.815, 2.769, 11.272], [10.424, 8.464, 5.789], [4.718, 5.181, 13.951], [1.827, 5.123, 20.047], [1.987, 7.831, 20.149], [4.181, 8.869, 16.47], [10.782, 1.284, 21.967], [3.722, 3.97, 19.681], [3.996, 0.535, 19.548], [10.708, 7.756, 18.253], [8.972, 1.213, 18.488], [2.106, 6.392, 18.556], [10.761, 3.841, 19.592], [7.268, 9.015, 19.562], [7.282, 5.063, 23.356], [9.678, 0.422, 16.814], [5.534, 9.015, 23.72], [9.305, 5.155, 20.006], [5.534, 7.647, 22.25], [2.104, 2.603, 20.082], [3.778, 3.812, 21.77], [7.282, 6.531, 21.961], [10.786, 3.812, 21.773], [10.782, 5.061, 23.358], [3.78, 1.283, 21.964], [8.958, 4.663, 15.748], [5.529, 3.766, 23.72], [2.035, 9.012, 23.722], [5.586, 3.022, 20.055], [10.781, 6.531, 21.965], [3.887, 5.629, 18.641], [2.034, 3.765, 23.732], [2.031, 0.954, 23.782], [9.032, 0.958, 23.781], [3.829, 2.712, 18.128], [9.028, 6.21, 23.779], [7.289, 3.81, 21.772], [5.533, 0.956, 23.774], [7.073, 0.45, 19.136], [5.533, 2.397, 22.249], [7.29, 9.06, 21.767], [2.216, 1.37, 18.359], [2.031, 7.646, 22.247], [2.031, 6.208, 23.78], [9.033, 7.648, 22.248], [3.73, 9.097, 19.626], [7.895, 8.228, 17.849], [7.099, 2.546, 17.916], [6.991, 5.726, 18.947], [1.622, 10.11, 19.252], [10.782, 10.308, 23.353], [5.32, 1.166, 18.172], [3.506, 0.402, 17.001], [6.831, 4.637, 15.963], [3.784, 6.532, 21.965], [7.284, 10.312, 23.352], [10.784, 9.061, 21.766], [8.989, 2.584, 20.091], [7.432, 3.964, 19.606], [8.984, 7.786, 20.152], [2.031, 2.399, 22.256], [9.034, 2.401, 22.254], [3.781, 10.308, 23.352], [9.037, 3.766, 23.731], [5.552, 1.761, 16.008], [9.247, 6.507, 16.303], [3.781, 5.06, 23.356], [7.286, 1.282, 21.962], [9.674, 10.009, 14.448], [5.534, 6.208, 23.782], [9.036, 9.015, 23.723], [8.791, 6.408, 18.461], [3.781, 9.06, 21.765], [9.006, 4.307, 17.727], [2.762, 4.973, 15.735], [0.276, 3.978, 15.202], [7.304, 0.147, 13.508], [2.372, 4.2, 12.702], [1.629, 6.095, 12.091], [10.808, 2.138, 18.396], [10.316, 1.539, 14.942], [9.367, 8.738, 16.349], [3.269, 9.644, 14.863], [3.608, 1.305, 14.891], [8.412, 2.553, 15.442], [4.582, 7.051, 15.653], [9.432, 10.1, 19.52], [10.804, 8.928, 19.719], [6.84, 2.908, 16.165], [6.433, 6.362, 14.297], [5.416, 9.535, 17.896], [7.968, 4.701, 13.592], [5.488, 8.163, 20.135], [3.226, 8.952, 12.842], [1.877, 2.371, 16.257]]}, "notes_on_the_results": {"known_limit": "Where our DFT code holds a lanthanide's 4f shell in the core, it uses pslibrary's PAW files with an added f projector. That projector was set by agreement with VASP, so a repeat in VASP isn't wholly independent. "}, "run_times": ["melt and quench of 2 cells with the learned potential PET-MAD, 64 runs (165 atoms): 2,456 to 5,057 s each on 4 vCPUs (AMD EPYC, Intel Xeon).", "r²SCAN relaxation in our DFT code, 128 runs (165 atoms): 150 to 1,393 s each on 16 vCPUs (AMD EPYC, Intel Xeon).", "HSE06 single point in our DFT code, 3 runs (165 atoms): 461 to 1,679 s each on 16 vCPUs (AMD EPYC, Intel Xeon)."]}